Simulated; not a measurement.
{"material": "amorphous Ge₂₈Si₂₁Ga₂₀Te₃₁", "family": "selector and phase-change alloys", "design": {"base": "Ge", "second": "Si", "second_percent": 21, "third": "Te", "third_percent": 31, "fourth": "Ga", "fourth_percent": 20}, "nominal_atomic_percent": {"Ga": 20.0, "Ge": 28.0, "Si": 21.0, "Te": 31.0}, "method": "One cell of this glass, which learned potentials quenched from the melt and DFT then relaxed. One cell's values scatter about the glass's. The melts were cooled under a load, which was chosen to bring six trial glasses near their measured densities. So fast a quench leaves more disorder than a real glass has, and the composition may really crystallise or unmix. VASP then calculated the cells in r²SCAN+rVV10 at one k-point, without spin. A cell counts as relaxed if no force is over 0.15 eV/Å. A learned potential proposes how the ions follow a strain or a field, and directions in which it slides are pinned. That can leave one cell's modulus a fifth too high. The moduli are Voigt's averages, an upper bound. Neighbours are counted within 0.4 Å of the sum of their covalent radii but not across four-membered rings, and their means are over the atoms. The mean bond length averages each kind of bond's median. The formation energy is from the elements' crystals and molecules, whose runs had their own cutoff and k-meshes, with no correction. The electrons' responses are plain r²SCAN's. The spectrum is of independent electrons on a finer mesh, with the empty bands raised by HSE06's shift. Tauc's line is fitted where α is 100,000 to 400,000 per cm. The index is at 1550 nm, from that spectrum alone. The index leaves out the defects' absorption, below the Tauc gap or under 0.25 eV in r²SCAN. A nearly gapless cell's index can be a fifth from the others'.", "check_against_measurements": {"summary": "Against measurements on chalcogenide films and glasses, this method's mean error, and its root-mean-square error in a change, were: density 3% low and 4% (32 cases, and 1 with no value); Young's modulus 14% low and 20% (32 cases); index 7% high and 11% (18 cases); dielectric constant κ 4% high and 24% (8 cases, and 2 with no value); Tauc gap 22% low and 29% (27 cases). Over amorphous materials of all sorts, they were 1% high and 2% for 50 bond lengths, and 1% high and 13% for 53 coordination numbers. Between like materials the Tauc gap did no better than predicting no change. There were too few cases to judge dielectric constant κ. No formation energy or thermal conductivity was compared.", "properties": {"density": {"bar": "met", "least_change_taken_as_resolved": "10%"}, "Young's modulus": {"bar": "missed, with an error in a change of 20%, against a bar of 13% and 44% for predicting no change", "least_change_taken_as_resolved": "22%"}, "refractive index": {"bar": "missed, with an error in a change of 11%, against a bar of 3.5% and 22% for predicting no change", "least_change_taken_as_resolved": "13%"}, "mean bond length": {"bar": "missed, with an error in a change of 2.7% among films, against a bar of 2% and 22% for predicting no change", "least_change_taken_as_resolved": "4%"}, "mean coordination number": {"bar": "missed, with an error in a change of 13% (15% among films), against a bar of 10% and 69% for predicting no change", "least_change_taken_as_resolved": "17%"}}, "failed": {"Tauc gap, between like materials": "an error in a change of 29%, against a bar of 9% and 24% for predicting no change"}}, "doubts": ["Its gap in r²SCAN is under 0.25 eV on the spectrum's finer mesh, and defect levels often inflate such a cell's ε∞, which here is 15.7."], "atoms_in_the_cell": {"Ga": 20, "Ge": 28, "Si": 21, "Te": 31}, "density_g_per_cm3": 4.869, "youngs_modulus_gpa": 51.217, "mean_coordination": 3.52, "mean_bond_length_angstrom": 2.536, "formation_energy_ev_per_atom": 0.012, "static_dielectric_constant": 20.104, "refractive_index": 4.165, "tauc_gap_ev": 0.772, "bulk_modulus_gpa": 33.603, "shear_modulus_gpa": 20.553, "electronic_dielectric_constant": 15.707, "hse06_gap_between_levels_at_gamma_ev": 0.486, "failures": [], "structure_from_the_learned_potential": {"cubic_cell_side_angstrom": 13.904, "positions_angstrom": {"Ga": [[3.786, 13.091, 7.294], [12.475, 0.018, 5.755], [5.46, 10.747, 4.927], [3.794, 10.478, 1.095], [12.815, 6.857, 9.693], [1.183, 12.297, 13.038], [4.181, 4.947, 4.17], [4.651, 0.164, 11.235], [13.823, 5.759, 5.182], [10.006, 0.198, 9.743], [10.666, 0.632, 1.929], [13.725, 9.754, 10.674], [0.396, 4.69, 3.071], [12.917, 9.726, 6.558], [11.77, 11.105, 8.165], [6.855, 3.77, 6.423], [1.433, 4.582, 12.345], [0.164, 11.072, 2.965], [7.776, 12.084, 0.762], [7.108, 2.183, 2.534]], "Ge": [[1.081, 1.223, 9.933], [12.63, 7.924, 4.897], [5.769, 10.971, 13.649], [3.894, 4.696, 13.227], [9.017, 9.039, 3.085], [9.569, 10.304, 11.047], [9.429, 3.498, 13.485], [2.602, 11.043, 8.17], [7.369, 5.71, 9.847], [8.087, 8.49, 11.875], [8.296, 13.616, 12.922], [12.591, 12.222, 12.87], [12.024, 1.494, 3.838], [9.72, 10.459, 1.181], [12.9, 4.562, 8.967], [8.46, 4.119, 8.266], [11.527, 0.238, 11.783], [10.143, 5.724, 7.534], [1.993, 2.213, 5.763], [5.707, 4.364, 11.056], [4.441, 7.225, 12.932], [8.621, 4.067, 1.905], [8.798, 7.098, 6.065], [6.968, 8.129, 1.91], [9.308, 6.472, 11.166], [12.191, 4.612, 6.615], [7.682, 2.984, 11.723], [5.137, 11.694, 11.349]], "Si": [[10.994, 3.41, 4.889], [8.537, 9.258, 7.077], [4.432, 0.845, 8.927], [10.29, 7.299, 4.21], [6.704, 9.705, 8.396], [11.741, 10.086, 12.033], [1.762, 10.235, 11.945], [6.806, 11.717, 9.66], [8.668, 12.459, 10.824], [10.084, 9.553, 8.835], [3.455, 10.373, 10.392], [11.42, 3.432, 10.462], [10.538, 7.324, 9.29], [9.289, 2.526, 9.881], [10.142, 1.167, 13.524], [6.439, 1.128, 12.557], [10.393, 5.079, 3.286], [10.894, 4.957, 12.151], [13.047, 1.933, 11.301], [6.386, 8.684, 13.535], [6.671, 7.997, 9.953]], "Te": [[5.293, 2.555, 4.552], [2.377, 0.678, 12.414], [10.42, 13.136, 7.254], [4.562, 9.43, 7.042], [4.908, 3.308, 8.62], [2.288, 8.582, 13.82], [8.233, 10.769, 5.01], [6.526, 5.578, 1.541], [4.708, 8.938, 3.12], [13.17, 6.393, 12.304], [4.264, 12.995, 4.702], [0.06, 8.546, 2.754], [2.32, 5.004, 6.178], [1.484, 3.973, 9.706], [2.063, 12.391, 1.679], [0.684, 2.029, 3.282], [6.55, 13.549, 7.933], [8.968, 2.163, 5.613], [0.611, 8.424, 8.483], [11.159, 8.567, 0.064], [6.268, 6.255, 5.708], [0.307, 11.887, 5.432], [13.783, 2.755, 13.552], [4.126, 7.824, 10.328], [5.207, 1.826, 0.745], [11.832, 12.098, 1.627], [13.736, 12.194, 9.58], [12.187, 5.098, 1.538], [13.725, 1.721, 7.28], [8.253, 13.678, 2.926], [2.742, 5.432, 2.023]]}}, "structure_relaxed_by_dft": {"cubic_cell_side_angstrom": 13.958, "positions_angstrom": {"Ga": [[3.417, 13.028, 7.276], [12.161, 0.255, 5.812], [5.662, 10.786, 5.115], [3.85, 10.616, 1.123], [13.419, 7.727, 9.464], [1.143, 12.268, 13.112], [3.695, 4.553, 3.693], [4.655, 0.036, 11.075], [13.676, 5.848, 5.028], [10.241, 0.273, 9.989], [10.387, 0.634, 1.999], [13.688, 9.42, 11.185], [0.102, 4.661, 2.906], [12.983, 9.961, 6.277], [11.906, 10.984, 8.151], [7.216, 3.76, 6.776], [2.224, 4.41, 12.136], [0.191, 11.391, 2.944], [7.716, 12.09, 0.722], [6.746, 2.029, 2.523]], "Ge": [[0.793, 1.183, 9.823], [12.615, 8.071, 4.676], [5.773, 10.983, 13.624], [4.571, 4.644, 12.982], [8.937, 9.058, 3.174], [9.689, 10.38, 11.174], [8.944, 3.404, 13.59], [2.259, 11.0, 8.52], [7.705, 5.798, 10.034], [8.222, 8.563, 12.004], [8.28, 13.576, 12.943], [12.606, 12.33, 13.148], [11.71, 1.61, 3.826], [9.65, 10.526, 1.313], [13.33, 5.17, 9.874], [8.787, 4.21, 8.52], [11.625, 0.403, 12.108], [10.465, 5.734, 7.768], [1.574, 2.296, 5.825], [5.907, 4.336, 10.861], [4.65, 7.21, 12.99], [8.151, 4.03, 1.922], [9.112, 7.031, 6.201], [6.871, 8.188, 2.014], [9.611, 6.581, 11.484], [12.077, 4.556, 6.343], [7.646, 2.804, 11.618], [5.174, 11.633, 11.268]], "Si": [[10.659, 3.576, 4.683], [8.783, 9.187, 7.21], [4.599, 0.668, 8.747], [10.272, 7.308, 4.104], [6.922, 9.688, 8.477], [11.758, 10.191, 12.375], [1.762, 10.14, 12.156], [6.95, 11.731, 9.66], [8.779, 12.536, 10.844], [10.281, 9.487, 9.018], [3.422, 10.228, 10.543], [11.627, 3.679, 10.994], [10.959, 7.299, 9.519], [9.61, 2.638, 10.113], [9.969, 1.193, 13.665], [6.406, 0.965, 12.447], [10.055, 5.164, 3.025], [10.676, 4.841, 12.797], [13.21, 2.051, 11.542], [6.492, 8.708, 13.638], [6.836, 8.019, 10.067]], "Te": [[4.84, 2.385, 4.393], [2.275, 0.507, 12.057], [10.503, 13.136, 7.528], [4.802, 9.443, 7.156], [5.025, 3.169, 8.305], [2.494, 8.562, 0.045], [8.437, 10.776, 5.179], [6.07, 5.669, 1.863], [4.705, 9.148, 3.22], [0.232, 6.392, 12.096], [4.175, 12.846, 4.769], [0.307, 8.837, 2.794], [2.135, 5.054, 5.892], [1.693, 3.817, 9.55], [2.139, 12.592, 1.612], [0.357, 1.999, 3.29], [6.623, 13.427, 7.79], [8.735, 2.098, 5.408], [1.161, 8.704, 7.455], [11.146, 8.664, 0.321], [6.719, 6.098, 5.737], [0.179, 12.35, 5.408], [0.431, 3.047, 13.547], [4.241, 7.75, 10.379], [5.061, 1.595, 0.537], [11.788, 12.256, 1.758], [13.863, 11.855, 9.733], [11.893, 5.179, 1.218], [13.174, 2.306, 7.313], [8.0, 13.598, 2.918], [2.351, 5.326, 1.676]]}}, "run_times": ["melt and quench on a learned NEP in LAMMPS, and an anneal on PET-MAD-S 1.6, 6 runs (100 atoms): 1,034 to 1,267 s each on 4 vCPUs (AMD EPYC).", "r²SCAN+rVV10 relaxation in VASP, 6 runs (100 atoms): 401 to 1,454 s each on 16 vCPUs (AMD EPYC, Intel Xeon).", "r²SCAN response to a field in VASP, with no result, 2 runs: 84 to 98 s each on 16 vCPUs (AMD EPYC, Intel Xeon).", "r²SCAN+rVV10 elastic constants in VASP, 6 runs (100 atoms): 802 to 990 s each on 16 vCPUs (AMD EPYC, Intel Xeon).", "HSE06 levels in VASP, 4 runs (100 atoms): 106 to 428 s each on 16 vCPUs (AMD EPYC, Intel Xeon).", "r²SCAN optical spectrum in VASP, 4 runs (100 atoms): 301 to 571 s each on 16 vCPUs (AMD EPYC, Intel Xeon).", "r²SCAN response to a field in VASP, 2 runs (100 atoms): 1,155 to 2,627 s each on 16 vCPUs (AMD EPYC, Intel Xeon).", "r²SCAN+rVV10 force constants in VASP, 2 runs (100 atoms): 565 to 709 s each on 16 vCPUs (AMD EPYC)."]}